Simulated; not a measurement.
{"material": "amorphous SiO₂/largely crystalline HfO₂ with an oxide layer of 75% W and 25% Rb", "family": "dipole layers between amorphous silica and largely crystalline hafnia", "design": {"dopant": "W", "codopant": "Rb", "share": 25}, "added_cations_1e14_per_cm2": {"Rb": 1.81, "W": 5.44}, "method": "Learned potentials made this structure. NEP89 quenched the two films, and PET-MAD relaxed them, and then, with every mass set to 25 u, melted the middle of the stack at 5000 K, held it at 3200 K for 4.5 ps, cooled it to 1400 K in 9 ps and then to 100 K, and relaxed it. r²SCAN at 500 eV (PAW, Γ point, dipole correction) then relaxed it for up to 12 steps, towards 0.12 eV/Å. Atoms tagged 0 stayed where the potentials put them, and those tagged 2 moved as one body. The undoped stacks' and crystalline oxides' values were calculated beforehand in the DFT code, with the same PAW files. A threshold shift is the vacuum step of a blank, which is the same stack with a layer of HfO₂, less this stack's.", "check_against_measurements": "This method missed its check: for six elements, differences between mean shifts were 0.32 V off, where 0.25 was allowed and predicting no change gives 0.44. That supports a large change's direction, and not its size. The other quantities are unchecked. No measured shift was compared for Rb. No measured shift was compared for W.", "limits": "There is no silicon channel, gate metal or fixed charge, and the layer was put at the interface by hand. The potentials have no explicit long-range electrostatics. PET-MAD's energies favour large dipoles more than r²SCAN's do, so it probably exaggerates differences between layers. The slab's free faces can set its gap. The melt's height is fixed by an assumed volume for each oxide, which the added thickness mostly repeats.", "note": "This is one small glass. Its step scatters from glass to glass by 0.6 to 1.2 V, depending on the layer, so only the mean of many is a prediction. A state's shares are as the DFT code divides it among the atoms, and another division would give other shares.", "zero_of_the_shifts": "The blank only adds HfO₂ to HfO₂, which should shift nothing, yet its vacuum step lies 0.26 ± 0.05 V from that of the stack with no layer, for an unknown cause. So the zero of these shifts is unsure by about that much, and those from the blank were mostly more negative than the measured ones.", "threshold_shift_of_all_cells_V": {"mean": -0.943, "standard_error": 0.091, "cells": 125, "mean_from_the_stack_with_no_layer": -0.665}, "r2SCAN": {"vacuum_step_hafnia_less_silica_eV": -1.235, "slab_gap_eV": 3.027, "highest_filled_state_shares": {"O": 0.96, "Si": 0.0, "Hf": 0.04, "W": 0.0, "Rb": 0.0}, "lowest_empty_state_shares": {"O": 0.35, "Si": 0.0, "Hf": 0.05, "W": 0.59, "Rb": 0.0}, "threshold_shift_V": -0.626, "largest_force_left_eV_per_angstrom": 0.325, "dopants": {"Rb": {"effective_coordination_number": 6.85, "oxygen_bond_angstrom": 3.075, "share_of_its_oxygens_on_Si": 0.07, "share_of_its_oxygens_on_Hf": 0.5}, "W": {"effective_coordination_number": 4.53, "oxygen_bond_angstrom": 1.828, "share_of_its_oxygens_on_Si": 0.0, "share_of_its_oxygens_on_Hf": 0.6}}, "Si_O_Si_bridges": 48, "oxygens_on_one_Si": 0, "O_O_bonds": 0}, "structure_from_the_learned_potentials": {"cell_angstrom": [10.5, 10.5, 30.0], "elements": "O O O O Si O Si O O O O O Si O O Si Si Si O Si Si O O O Si O Si O O Si O O O Si O O O O O Si Si O O Si O O O O O Si Si O O O O O O Si Si O Si O O O Si Si O O Si O O Si O Hf Hf O O O O O O O O O O O O Hf O O Hf Hf O O O Hf Hf O O Hf O Hf Hf O Hf Hf Hf Hf O O Hf O Hf O O O O O O O O O O Hf O O O O Hf Hf Hf Hf O O O O Hf O Hf O O Hf O O O O W O W O W Rb W O O O O O O O O O W O O O W O O Rb O", "tags": "010011110010000101000110111100010010000011101100100010111111000110101101212112222211122112221222111211121121112222121111211121222112122222212111111111111111111111111111111", "positions_angstrom": [[7.958, 3.794, 7.434], [6.053, 8.445, 9.837], [5.118, 6.359, 5.134], [9.864, 5.05, 5.883], [2.887, 9.717, 9.353], [0.902, 2.88, 9.642], [3.482, 4.257, 10.687], [6.221, 10.025, 11.85], [9.252, 0.925, 7.586], [0.346, 1.408, 5.452], [4.956, 4.218, 11.347], [6.62, 9.999, 7.448], [1.799, 3.466, 8.396], [5.679, 4.941, 7.223], [5.818, 0.955, 5.275], [0.214, 7.699, 11.819], [1.825, 1.175, 6.13], [5.93, 8.446, 11.472], [1.164, 7.209, 6.341], [4.845, 2.131, 5.826], [5.746, 4.946, 5.59], [6.525, 3.6, 9.481], [6.674, 2.208, 11.654], [1.703, 10.051, 6.136], [1.685, 1.931, 10.733], [4.553, 7.759, 12.053], [8.089, 6.344, 11.533], [3.644, 7.662, 17.296], [5.318, 7.782, 7.464], [0.31, 5.913, 6.915], [3.46, 8.271, 5.789], [2.682, 3.029, 11.445], [8.858, 8.914, 8.614], [5.643, 9.071, 8.397], [2.849, 8.642, 10.54], [2.117, 8.838, 8.214], [7.311, 4.863, 5.125], [4.976, 3.59, 5.074], [1.847, 2.175, 7.418], [2.095, 8.552, 6.616], [9.404, 7.495, 9.168], [10.414, 9.233, 12.287], [7.586, 0.532, 9.758], [9.296, 1.217, 5.956], [8.017, 5.423, 16.391], [3.236, 3.896, 9.095], [4.357, 10.012, 8.715], [9.771, 6.56, 7.94], [8.277, 6.66, 9.96], [6.4, 3.652, 7.907], [5.002, 7.804, 5.864], [8.697, 2.614, 5.38], [0.155, 7.688, 10.192], [8.28, 0.032, 5.406], [10.099, 0.14, 9.985], [8.648, 0.602, 12.171], [3.067, 5.831, 10.865], [8.894, 0.023, 8.894], [7.234, 0.716, 11.355], [1.692, 7.296, 12.373], [6.719, 10.214, 5.811], [3.318, 1.574, 5.552], [5.481, 2.404, 7.336], [0.732, 1.315, 11.908], [10.109, 0.178, 11.608], [8.514, 4.124, 5.938], [2.389, 0.659, 9.946], [6.064, 8.851, 5.186], [6.462, 3.716, 11.078], [7.068, 7.467, 12.084], [1.253, 4.799, 7.647], [3.076, 7.349, 11.476], [6.29, 2.44, 23.102], [8.779, 9.484, 20.812], [7.754, 2.438, 24.495], [5.118, 9.974, 15.077], [0.676, 3.747, 17.509], [1.037, 5.94, 23.106], [1.037, 9.445, 23.102], [1.04, 2.444, 23.112], [9.012, 9.454, 22.905], [3.801, 7.694, 24.861], [10.235, 0.623, 21.26], [7.641, 0.725, 21.112], [10.145, 9.696, 19.287], [6.607, 4.186, 24.924], [3.764, 9.455, 22.906], [0.83, 4.24, 19.54], [7.397, 2.441, 19.234], [3.799, 4.192, 24.872], [5.177, 7.689, 23.396], [7.759, 5.937, 24.494], [2.388, 7.652, 20.919], [1.362, 7.693, 24.914], [9.015, 2.441, 22.913], [5.171, 0.691, 23.394], [4.066, 5.469, 17.118], [2.281, 0.732, 20.999], [2.16, 2.309, 19.175], [10.421, 0.693, 23.397], [6.153, 0.525, 17.477], [6.26, 7.814, 19.568], [3.516, 9.424, 20.78], [6.612, 7.688, 24.92], [3.49, 5.912, 20.725], [6.191, 0.708, 19.598], [7.759, 9.442, 24.491], [3.534, 2.453, 20.77], [7.653, 7.734, 21.073], [10.252, 2.302, 19.528], [2.509, 5.94, 24.491], [6.286, 9.44, 23.106], [2.508, 2.442, 24.5], [9.047, 4.192, 24.868], [10.129, 4.203, 21.246], [1.355, 0.69, 24.924], [1.274, 2.265, 15.333], [7.205, 5.944, 19.375], [10.09, 5.942, 19.35], [4.901, 4.224, 21.2], [9.046, 0.69, 24.87], [4.891, 2.414, 19.329], [2.359, 4.181, 20.933], [8.686, 5.936, 20.806], [6.604, 0.691, 24.92], [4.901, 7.602, 21.18], [3.797, 0.693, 24.868], [1.358, 4.194, 24.926], [10.424, 7.693, 23.393], [8.722, 2.456, 20.824], [6.192, 4.121, 19.523], [10.423, 4.19, 23.4], [10.173, 7.773, 21.188], [9.014, 5.943, 22.909], [9.051, 7.694, 24.862], [3.766, 5.938, 22.908], [2.508, 9.445, 24.49], [3.764, 2.445, 22.914], [5.171, 4.187, 23.4], [2.0, 8.84, 15.069], [6.288, 5.936, 23.109], [0.882, 7.652, 19.511], [4.853, 0.703, 21.258], [5.887, 4.238, 17.317], [4.69, 5.765, 19.051], [7.4, 9.495, 19.333], [2.126, 7.683, 16.345], [7.103, 4.334, 14.256], [5.02, 0.805, 16.148], [4.893, 9.462, 19.372], [6.999, 3.638, 15.832], [10.328, 4.604, 14.655], [0.907, 0.659, 19.621], [9.551, 6.612, 12.289], [7.778, 7.867, 14.896], [2.314, 5.971, 15.809], [2.09, 5.912, 19.087], [0.871, 0.893, 17.706], [6.65, 7.786, 17.482], [5.676, 2.32, 15.321], [7.55, 4.81, 11.62], [3.243, 3.667, 16.943], [1.816, 2.436, 16.96], [2.025, 9.551, 19.327], [5.289, 6.212, 15.6], [3.344, 1.017, 16.743], [6.957, 6.847, 16.021], [8.391, 2.645, 16.069], [7.614, 4.166, 21.056], [9.657, 10.222, 15.665], [0.685, 7.866, 17.422]]}, "structure_after_r2SCAN": {"cell_angstrom": [10.5, 10.5, 30.0], "elements": "O O O O Si O Si O O O O O Si O O Si Si Si O Si Si O O O Si O Si O O Si O O O Si O O O O O Si Si O O Si O O O O O Si Si O O O O O O Si Si O Si O O O Si Si O O Si O O Si O Hf Hf O O O O O O O O O O O O Hf O O Hf Hf O O O Hf Hf O O Hf O Hf Hf O Hf Hf Hf Hf O O Hf O Hf O O O O O O O O O O Hf O O O O Hf Hf Hf Hf O O O O Hf O Hf O O Hf O O O O W O W O W Rb W O O O O O O O O O W O O O W O O Rb O", "tags": "010011110010000101000110111100010010000011101100100010111111000110101101212112222211122112221222111211121121112222121111211121222112122222212111111111111111111111111111111", "positions_angstrom": [[7.958, 3.794, 7.434], [6.06, 8.452, 9.836], [5.118, 6.359, 5.134], [9.864, 5.05, 5.883], [2.888, 9.723, 9.352], [0.904, 2.885, 9.641], [3.483, 4.27, 10.678], [6.229, 10.046, 11.838], [9.252, 0.925, 7.586], [0.346, 1.408, 5.452], [4.958, 4.233, 11.327], [6.62, 9.999, 7.448], [1.799, 3.466, 8.396], [5.679, 4.941, 7.223], [5.818, 0.955, 5.275], [0.223, 7.698, 11.821], [1.825, 1.175, 6.13], [5.938, 8.467, 11.472], [1.164, 7.209, 6.341], [4.845, 2.131, 5.826], [5.746, 4.946, 5.59], [6.545, 3.629, 9.482], [6.684, 2.225, 11.645], [1.703, 10.051, 6.136], [1.697, 1.935, 10.729], [4.562, 7.772, 12.045], [8.089, 6.359, 11.538], [2.759, 8.006, 17.543], [5.318, 7.782, 7.464], [0.31, 5.913, 6.915], [3.46, 8.271, 5.789], [2.694, 3.034, 11.43], [8.858, 8.914, 8.614], [5.643, 9.071, 8.397], [2.854, 8.653, 10.538], [2.117, 8.838, 8.214], [7.311, 4.863, 5.125], [4.976, 3.59, 5.074], [1.847, 2.175, 7.418], [2.095, 8.552, 6.616], [9.403, 7.491, 9.172], [10.413, 9.23, 12.25], [7.591, 0.542, 9.747], [9.296, 1.217, 5.956], [7.058, 5.791, 16.411], [3.236, 3.901, 9.086], [4.357, 10.012, 8.715], [9.771, 6.56, 7.94], [8.277, 6.651, 9.964], [6.4, 3.652, 7.907], [5.002, 7.804, 5.864], [8.697, 2.614, 5.38], [0.158, 7.655, 10.192], [8.28, 0.032, 5.406], [10.11, 0.145, 9.98], [8.659, 0.625, 12.148], [3.073, 5.846, 10.845], [8.902, 0.026, 8.9], [7.247, 0.733, 11.344], [1.704, 7.308, 12.368], [6.719, 10.214, 5.811], [3.318, 1.574, 5.552], [5.481, 2.404, 7.336], [0.756, 1.31, 11.9], [10.122, 0.184, 11.609], [8.514, 4.124, 5.938], [2.395, 0.672, 9.926], [6.064, 8.851, 5.186], [6.463, 3.734, 11.081], [7.088, 7.501, 12.08], [1.253, 4.799, 7.647], [3.083, 7.357, 11.47], [5.534, 2.705, 23.378], [8.008, 9.723, 21.09], [6.998, 2.703, 24.771], [4.288, 10.313, 15.364], [-0.152, 3.936, 17.792], [0.28, 6.206, 23.382], [0.281, 9.71, 23.378], [0.283, 2.708, 23.388], [8.256, 9.718, 23.181], [3.045, 7.959, 25.137], [9.493, 0.856, 21.527], [6.891, 0.985, 21.373], [9.415, 9.886, 19.592], [5.851, 4.451, 25.2], [3.008, 9.72, 23.182], [0.095, 4.477, 19.802], [6.65, 2.716, 19.505], [3.043, 4.457, 25.148], [4.421, 7.954, 23.672], [7.003, 6.202, 24.77], [1.624, 7.887, 21.1], [0.606, 7.958, 25.19], [8.259, 2.706, 23.189], [4.415, 0.956, 23.67], [3.084, 5.751, 17.564], [1.537, 1.0, 21.325], [1.401, 2.531, 19.491], [9.665, 0.958, 23.673], [5.391, 0.815, 17.751], [5.498, 8.034, 19.831], [2.783, 9.681, 21.051], [5.856, 7.953, 25.196], [2.763, 6.18, 21.003], [5.443, 0.968, 19.873], [7.003, 9.707, 24.767], [2.803, 2.725, 21.054], [6.885, 7.982, 21.344], [9.501, 2.573, 19.851], [1.753, 6.206, 24.767], [5.53, 9.705, 23.382], [1.752, 2.707, 24.776], [8.29, 4.457, 25.144], [9.376, 4.484, 21.511], [0.599, 0.955, 25.2], [0.583, 2.537, 15.589], [6.556, 6.209, 19.595], [9.442, 6.218, 19.634], [4.156, 4.505, 21.458], [8.29, 0.955, 25.146], [4.149, 2.69, 19.613], [1.611, 4.458, 21.196], [7.978, 6.208, 21.071], [5.848, 0.956, 25.196], [4.138, 7.89, 21.476], [3.041, 0.958, 25.144], [0.602, 4.459, 25.202], [9.668, 7.958, 23.669], [7.95, 2.74, 21.108], [5.465, 4.412, 19.772], [9.667, 4.455, 23.676], [9.414, 8.025, 21.456], [8.258, 6.208, 23.185], [8.295, 7.959, 25.138], [3.01, 6.203, 23.184], [1.752, 9.71, 24.766], [3.008, 2.71, 23.19], [4.415, 4.452, 23.676], [1.145, 8.943, 15.185], [5.532, 6.201, 23.385], [0.101, 7.977, 19.745], [4.102, 0.963, 21.524], [5.044, 4.585, 17.624], [4.026, 6.177, 19.389], [6.663, 9.746, 19.576], [1.256, 7.936, 16.575], [6.097, 4.522, 14.389], [4.176, 1.098, 16.48], [4.149, 9.717, 19.647], [6.058, 4.002, 16.035], [9.518, 4.785, 14.984], [0.175, 0.928, 19.945], [9.542, 6.629, 12.304], [6.48, 8.246, 15.006], [1.394, 6.186, 16.176], [1.477, 6.073, 19.184], [0.045, 1.157, 18.029], [5.78, 8.084, 17.728], [4.699, 2.658, 15.681], [7.537, 4.828, 11.68], [2.427, 3.892, 17.336], [1.02, 2.65, 17.247], [1.3, 9.866, 19.593], [4.241, 6.46, 15.912], [2.509, 1.207, 17.13], [5.884, 7.173, 16.213], [7.441, 3.006, 16.303], [6.861, 4.454, 21.328], [8.198, 10.429, 16.865], [-0.174, 8.185, 17.67]]}, "run_times": ["melt and quench of 2 cells with the learned potential PET-MAD, 64 runs (171 atoms): 2,789 to 5,677 s each on 4 vCPUs (AMD EPYC, Intel Xeon).", "r²SCAN relaxation, 128 runs (171 atoms): 146 to 1,477 s each on 16 vCPUs (AMD EPYC, Intel Xeon).", "HSE06 single point, 4 runs (171 atoms): 483 to 1,180 s each on 16 vCPUs (AMD EPYC, Intel Xeon)."]}